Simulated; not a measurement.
{"formula": "HfB2O5", "space_group": "P2_1/c", "property": "the elastic constants, and the bulk, shear and Young's moduli, in a hybrid", "method": {"name": "small strains in a hybrid, starting from the crystal as relaxed in r²SCAN0", "program": "dft", "run_in": "r²SCAN0", "as_run": ["The DFT code strained the relaxed crystal in r²SCAN0. Its stresses are corrected for a coarse k-mesh by runs of r²SCAN."], "in_general": "The crystal is strained slightly along each independent direction, in the hybrid that relaxed it and its own magnetic order. Each cell's atoms are relaxed on a coarse k-mesh, and r²SCAN's change of stress on a fine one corrects for that, except in a magnetic or correlated insulator, or where a strain nearly closes r²SCAN's gap. The moduli are Hill's means at 0 K. The DFT code relaxes the crystal and each strained cell's atoms, and gives the stresses. Our own scripts combine them and fit the constants."}, "notes": ["The DFT code strained the relaxed crystal in r²SCAN0. Its stresses are corrected for a coarse k-mesh by runs of r²SCAN."], "values": {"bulk_modulus_in_GPa": 254, "shear_modulus_in_GPa": 156, "Young's_modulus_in_GPa": 389}, "structure": {"cell": {"a": 4.365, "b": 6.869, "c": 8.923, "beta": 90.73}, "sites": [["Hf", "4e", 0.0012, 0.1127, 0.1709], ["B", "4e", 0.464, 0.087, 0.6663], ["B", "4e", 0.4727, 0.7293, 0.5765], ["O", "4e", 0.2136, 0.5906, 0.8205], ["O", "4e", 0.2316, 0.5973, 0.5323], ["O", "4e", 0.3057, 0.1551, 0.808], ["O", "4e", 0.3301, 0.6045, 0.1502], ["O", "4e", 0.3474, 0.2217, 0.5546]], "relaxed_in": "r²SCAN0", "starting_structure": "a calculated one from the Materials Project"}, "notes_on_the_results": {"notes": ["Elastic constants in GPa (atoms relaxed under strains of about 1%, x along a and y in the plane of a and b): C₁₁ = 443, C₁₂ = 155, C₁₃ = 117, C₂₂ = 499, C₂₃ = 166, C₃₃ = 487, C₄₄ = 168, C₅₅ = 147, C₆₆ = 142, C₁₅ = −30.1, C₂₅ = −1.8, C₃₅ = −29.5, C₄₆ = −10.7.", "A polycrystal, by Hill's mean: bulk modulus 254 GPa, shear modulus 156 GPa, Young's modulus 389 GPa, Poisson's ratio 0.24.", "Held at r²SCAN0's lattice and not its own, and with its atoms relaxed, r²SCAN gives a bulk modulus of 255 GPa and a shear modulus of 153 GPa."]}, "run_times": {"this_calculation": ["r²SCAN relaxation in a fixed cell for the elastic constants, 9 runs (32 atoms, 72 k-points): from 20 s to 50 s (both of those: 5 steps) on 16 vCPUs, summing to 5.3 min.", "r²SCAN0 relaxation in a fixed cell for the elastic constants, 8 runs (32 atoms, 18 k-points): from 33 s (3 steps) to 76 s (4 steps) on 16 vCPUs, summing to 6.8 min.", "r²SCAN single point for the elastic constants, 8 runs (32 atoms, 18 k-points): 9 to 21 s each on 4 vCPUs, summing to 2.0 min.", "r²SCAN single point for the elastic constants, 8 runs (32 atoms, 72 k-points): 5 to 19 s each on 16 vCPUs, summing to 85 s.", "Together these used 3.7 vCPU-hours."]}}